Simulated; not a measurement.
{"formula": "Fr2LiGdBr6", "space_group": "Fm-3m", "property": "refractive index and optical absorption", "method": {"name": "r²SCAN+rVV10 by independent particles, moved to HSE06's gap, without excitons, local fields, phonons or spin–orbit coupling", "program": "dft", "known_error": "We have no test on magnets, and in our tests on 54 other crystals with direct gaps over 1.2 eV, it missed the refractive index measured below the gap by 3% on average."}, "notes": ["In a magnet one shift for all transitions is crude, and those within an ion's own shell, which colour many such crystals, are missing. r²SCAN+rVV10 misplaces the f levels of Gd, so the transitions from or to them are unreliable.", "Spin–orbit coupling, which is left out, narrows the band gap by an estimated 0.24 eV, and may move the onsets by as much.", "The onsets rest on HSE06's gap, which is too narrow in such halides, and leave out excitons, which lower a real edge and so take back part of that error. In our tests on five, that gap lay from 1.5 eV under the measured edge of absorption to 0.3 above it.", "The remaining notes are on the crystal's structure and ground state.", "Nearly all the compounds of Fr from which the hull is built are copies of like elements' compounds, so a missing competing phase is likelier than usual.", "The gap of a halide in r²SCAN+rVV10 is typically 25 to 35% too narrow, by our tests.", "With spin–orbit coupling a gap in r²SCAN+rVV10 is usually too narrow, so it needn't be nearer the real one than the gap without.", "r²SCAN+rVV10 can choose the wrong magnetic order, or give one to a crystal that really has none."], "caution": "The crystal's structure or ground state is in some doubt; see the notes after the results.", "values": {"refractive_index_at_long_wavelengths": 1.78, "electronic_permittivity": 3.16, "refractive_index_at_589_nm": 1.8, "abbe_number": 41, "onset_of_direct_absorption_at_1_per_μm_eV": 5.18, "onset_above_band_gap_eV": 0.07, "onset_of_direct_absorption_at_10_per_μm_eV": 6.32, "direct_absorption_at_589_nm_per_μm": 0, "efficiency_of_an_ideal_solar_cell_0.5_μm_thick_by_direct_absorption_percent": 0.0}, "structure": {"cell": {"a": 11.064}, "sites": [["Fr", "8c", 0.25, 0.25, 0.25], ["Li", "4a", 0, 0, 0], ["Gd", "4b", 0.5, 0.5, 0.5], ["Br", "24e", 0.2465, 0, 0]], "relaxed_in": "r²SCAN+rVV10", "starting_structure": "a guess, made by putting other elements into another crystal's structure, with its cell estimated from like compounds, by learned potentials and a fit to DFT's volumes"}, "ground_state": {"method": "r²SCAN+rVV10", "program": "dft", "energy_above_hull_meV_per_atom": 0, "magnetic_order": "ferromagnetic", "kind_of_order_is_decided_in_this_method": false}, "notes_on_the_results": {"notes": ["Every transition is moved up by 1.66 eV, which makes the least direct gap 5.11 eV, as in HSE06. That is also its band gap.", "The transition across r²SCAN+rVV10's least direct gap, at Γ, is forbidden or nearly so: its Kane energy 2|p|²/m is under 0.01 eV. The first transition at that point whose mean Kane energy is 1 eV or more lies 1.07 eV higher.", "Up to 12 eV, the mean ε₂, smoothed by 0.1 eV, has peaks of 0.30 at 5.5 eV, 2.3 at 6.6 eV, 3.0 at 7.5 eV and 5.0 at 9.9 eV.", "The remaining notes are on the crystal's structure and ground state.", "The magnetic order is undecided, since the lowest states are too close to rank with confidence. The spins lie 7.8 Å or more apart and hardly couple, so they would be paramagnetic at all but the lowest temperatures."]}, "run_times": {"this_property": ["HSE06 single point with band energies (10 atoms, 16 k-points, bands at 2 k-points, spin-polarised): 28 s on 16 vCPUs (Intel Xeon).", "r²SCAN+rVV10 single point with independent-particle optics, 2 runs (10 atoms, 128 k-points, spin-polarised): 61 s (1 k-point for the optics, 36 empty bands) and 6.1 min (71 empty bands, k·p interpolation between the k-points) on 4 vCPUs (AMD EPYC).", "Together these used 36 vCPU-minutes."]}}